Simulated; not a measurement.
{"formula": "Sn3As4", "space_group": "C2/m", "property": "relaxed structure and formation energy", "method": {"name": "r²SCAN+rVV10", "program": "dft"}, "notes": ["A learned potential took the relaxation's first steps, and DFT finished it. No distortion of lower symmetry was looked for, except any that an order of spins or orbitals brings, so the crystal may be unstable against one.", "The values with spin–orbit coupling rest on a further run, with no atom moved. All the others leave it out.", "The hull is built from a list of measured and predicted phases of these elements, in the same method. Most of those were relaxed by a learned potential and then loosely by DFT, which in a few left the potential's cell as it was.", "The states at the Fermi level are averaged over about 0.1 eV.", "A label such as Sn1 counts that element's sites, in the structure's order."], "structure": {"cell": {"a": 14.667, "b": 3.991, "c": 6.812, "beta": 116.31}, "sites": [["Sn", "2a", 0, 0, 0], ["Sn", "4i", 0.3102, 0, 0.2674], ["As", "4i", 0.0722, 0, 0.465], ["As", "4i", 0.3529, 0, 0.9247]], "relaxed_in": "r²SCAN+rVV10", "before_relaxation": {"source": "a calculated one from the Open Quantum Materials Database", "space_group": "C2/m", "cell": {"a": 14.833, "b": 4.032, "c": 6.953, "beta": 116.33}, "sites": [["Sn", "2a", 0, 0, 0], ["Sn", "4i", 0.3102, 0, 0.2636], ["As", "4i", 0.0721, 0, 0.464], ["As", "4i", 0.3518, 0, 0.9226]]}}, "values": {"formation_energy_eV_per_atom": -0.015, "energy_above_hull_meV_per_atom": 70, "cohesive_energy_eV_per_atom": 3.25, "band_gap_eV": 0.0, "states_at_fermi_level_per_eV_per_atom": 0.31, "unenhanced_sommerfeld_coefficient_mJ_per_K2_per_mol_of_atoms": 0.74, "density_g_per_cm3": 6.09, "volume_Å3_per_atom": 25.53, "magnetic_order": "none", "formation_energy_with_spin_orbit_eV_per_atom": -0.011, "band_gap_with_spin_orbit_eV": 0.0, "states_at_fermi_level_with_spin_orbit_per_eV_per_atom": 0.31, "dimensions_of_bonding": 3, "is_polar": false, "nearest_neighbours_Å": {"As–As": 2.37, "Sn–As": 2.67}, "neighbours": {"Sn1": "6 As (4 at 2.81 and 2 at 2.86 Å) [SnAs₆ octahedron, angles 85 to 95°]", "Sn2": "5 As (1 at 2.67, 2 at 2.74 and 2 at 2.94 Å) [SnAs₅ square pyramid]", "As1": "1 As at 2.37 Å and 3 Sn (2 at 2.74 and 1 at 2.86 Å)", "As2": "5 Sn (1 at 2.67, 2 at 2.81 and 2 at 2.94 Å)"}, "shortest_distances_of_other_pairs_Å": {"Sn–Sn": 3.83}, "lowest_mixture_of_other_formulas": [{"formula": "SnAs", "space_group": "I4mm", "share_of_atoms": 0.714, "formation_energy_eV_per_atom": -0.094, "structure_is_by_analogy": true}, {"formula": "SnAs3", "space_group": "R-3m", "share_of_atoms": 0.286, "formation_energy_eV_per_atom": -0.059, "structure_is_by_analogy": true}], "energy_above_that_mixture_meV_per_atom": 70}, "notes_on_the_results": {"notes": ["Through its 6 As, Sn1 shares edges with 4 Sn, and corners with 12 Sn (Sn–As–Sn 107 to 166°). Through its 5 As, Sn2 shares edges with 5 Sn, and corners with 6 Sn (Sn–As–Sn 107 to 166°).", "The formation energy is relative to grey Sn and grey As.", "Another structure of this formula, one from the Materials Project in space group P-43m, lies 56 meV per atom below the crystal. That structure has a formation energy of −0.070 eV per atom and 27.7 Å³ per atom, and is listed with 7 atoms in its primitive cell. On its own mesh of k-points, that structure's gap is 0.8 eV in r²SCAN+rVV10 (a full calculation, which looks between those k-points, may find it up to 1 eV narrower, or closed).", "No moments survive from a start with parallel spins."], "on_the_method": {"known_error": "On compounds with a large volume per atom in our tests, it missed measured formation enthalpies by 0.06 eV per atom and volumes by 1.7% on average. Its competing phases and elements may have used any of our builds. Put on one zero, their energies agreed within 0.13 meV per atom in nine of ten, but about one magnetic run in fifty ended in another state."}}, "run_times": {"relaxation_and_ground_state": ["The learned potential PET-MAD, first guess at the structure, which DFT may not use (7 atoms): 11 s on 4 vCPUs (Intel Xeon).", "r²SCAN+rVV10 single point, 2 runs (7 atoms): 13 s (48 k-points, spin-polarised) and 13 s (200 k-points, light settings) on 4 vCPUs (Intel Xeon).", "r²SCAN+rVV10 single point, 2 runs (7 atoms): 11 s (512 k-points) and 16 s (200 k-points, spin-polarised, light settings) on 16 vCPUs (Intel Xeon).", "r²SCAN+rVV10 relaxation (7 atoms, 243 k-points, 7 steps): 15 s on 16 vCPUs (Intel Xeon).", "r²SCAN+rVV10 single point with band energies (7 atoms, 240 k-points, bands at 372 k-points): 17 s on 16 vCPUs (Intel Xeon).", "r²SCAN+rVV10 single point with density of states (7 atoms, 135 k-points, 1,080-point k-mesh for the density of states): 12 s on 16 vCPUs (Intel Xeon).", "r²SCAN+rVV10+SOC single point with density of states (7 atoms, 135 k-points, 1,080-point k-mesh for the density of states): 28 s on 16 vCPUs (Intel Xeon).", "Together these used 29 vCPU-minutes."]}}